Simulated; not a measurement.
{"formula": "Sc3Ni7Ga2", "space_group": "R-3m", "property": "optical response and colour of a metal", "method": {"name": "r²SCAN", "program": "dft", "known_error": "In our tests on 21 metals, its reflectance near 633 nm missed the measured one by 4 percentage points in the median, but by 19 to 28 in copper, TiN and AuAl₂, and in an earlier test by 38 in VN."}, "notes": ["The spectrum is that of independent particles, without local fields or spin–orbit coupling. The free electrons' damping isn't calculated, but taken as 0.1 eV. The transitions between bands are smeared by 0.1 eV, and their lifetimes, which would smooth peaks and dips, are left out.", "A reflectance is a flat surface's at normal incidence, and the colour is that of its mirror reflection in daylight. They and ε are means over polarisations. The film is free-standing and has that mean ε, and the sunlight is AM1.5G. The sphere is far smaller than the wavelength, and a value for a range is a mean over photon energy.", "The lowest plasmon is taken as the first energy at which ε₁ rises through zero with an ε₂ under 2, or under 5 if that zero is sharp. The strongest peak of energy loss can lie far higher. Over 8 eV ε₁ often grazes zero, so the plasmon can be many eV wide, and another zero could have counted. Its energy hasn't been tested against measurement."], "structure": {"cell": {"a": 4.948, "c": 23.027}, "sites": [["Sc", "3a", 0, 0, 0], ["Sc", "6c", 0, 0, 0.1404], ["Ni", "3b", 0, 0, 0.5], ["Ni", "18h", 0.1658, 0.8342, 0.2491], ["Ga", "6c", 0, 0, 0.3335]], "relaxed_in": "r²SCAN", "starting_structure": "a calculated one from the Alexandria database"}, "values": {"unscreened_plasma_energy_of_free_electrons_eV": 3.37, "least_unscreened_plasma_energy_over_polarisations_eV": 2.65, "polarisation_of_plasmon_and_onset": "along c", "lowest_plasmon_eV": 13.49, "interband_onset_eV": null, "reflectance_percent": {"450 nm": 52, "550 nm": 55, "633 nm": 61, "650 nm": 63}, "permittivity_at_633_nm": {"ε1": -7.3, "ε2": 16}, "interband_ε2": {"0.5 eV": 87, "0.75 eV": 62, "1 eV": 44, "1.25 eV": 35, "1.5 eV": 34, "2 eV": 16, "3 eV": 12, "5 eV": 6.7}, "plasmonic_quality_−ε1/ε2_at_633_nm": 0.45, "colour_CIELAB": {"L*": 79, "a*": 2, "b*": 4, "C*": 4}, "sunlight_absorbed_by_an_opaque_piece_percent": 37, "daylight_through_a_10_nm_film_percent": 27, "width_of_hyperbolic_range_eV": 0.0, "absorption_of_a_small_sphere_in_water_um2_per_um3": {"400 to 700 nm": 18, "700 to 1350 nm": 3.8}, "mean_interband_ε2_from_800_to_2500_nm": 50}, "ground_state": {"method": "r²SCAN", "program": "dft", "energy_above_hull_meV_per_atom": 34, "magnetic_order": "none"}, "notes_on_the_results": {"notes": ["The free electrons' plasma energy is 3.37 eV (2.6 across c and 4.5 along c). The plasmon is given for light polarised along c, where the crystal conducts best. That polarisation's ε₁ first rises through zero at 8.67 eV, but with an ε₂ of 2.8 that is too damped to count as a plasmon. With such a loss a zero counts only if its width is under a fifth of its energy, and this one's width is more than that energy. The lowest zero that is sharp, or has little loss, is the plasmon at 13.49 eV.", "For light polarised along c, the ε₂ of the transitions between bands is already over 1 at 0.3 eV, the lowest energy that is looked at, so no onset is given. A clear window, in which it stays under 1 just above the plasmon, is looked for only where the plasmon lies under 5 eV.", "The absorption of a small sphere of it in water has no strong, clear peak between 0.5 and 5 eV, but rises to 79 μm² per μm³ by 5 eV. The sphere's plasmon needs ε₁ near −3.5 and a small ε₂.", "From 0.39 eV to 0.90 eV, ε₁ is negative for one polarisation and positive for another, and that is the widest of several such stretches. But to count as hyperbolic it has to be larger in size than ε₂ in both, and no such range is 0.05 eV wide. Within that stretch it comes nearest at 0.50 eV, where ε is 13 + 75i across c and −70 + 137i along c."]}, "run_times": {"this_property": ["r²SCAN single point with independent-particle optics (12 atoms, 392 k-points, 196 bands, k·p interpolation between the k-points): 2.4 min on 4 vCPUs (AMD EPYC)."]}}